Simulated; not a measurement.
{"formula": "AgScO2", "space_group": "R-3m", "property": "refractive index and optical absorption", "method": {"name": "r²SCAN by independent particles, moved to HSE06's gap, without excitons, local fields, phonons or spin–orbit coupling", "program": "dft", "known_error": "In our tests on 54 crystals with direct gaps over 1.2 eV, it missed the refractive index measured below the gap by 3% on average, while Abbe numbers were about a quarter too high, and absorption near the edge was often only half the measured."}, "notes": ["The onsets share the error of HSE06's gap. In our tests on 80 compounds of Cu or Ag, HSE06 missed the measured gap by 0.35 eV on average, and was usually too narrow.", "Coordinates of k are in the reciprocal axes of the conventional cell.", "The remaining notes are on the crystal's structure and ground state.", "r²SCAN puts Cu's and Ag's filled d levels too high, so such a compound's gap is typically 0.8 to 1.5 eV too narrow, and can close."], "values": {"refractive_index_at_long_wavelengths": 2.22, "electronic_permittivity": 4.94, "refractive_index_at_589_nm": 2.31, "refractive_index_at_589_nm_by_polarisation": {"across c": 2.36, "along c": 2.23}, "birefringence_at_long_wavelengths": 0.096, "birefringence_at_589_nm": 0.125, "abbe_number": 18, "onset_of_direct_absorption_at_1_per_μm_eV": 4.17, "onset_above_band_gap_eV": 0.65, "onset_of_direct_absorption_at_10_per_μm_eV": 4.22, "direct_absorption_at_589_nm_per_μm": 0, "efficiency_of_an_ideal_solar_cell_0.5_μm_thick_by_direct_absorption_percent": 0.0}, "structure": {"cell": {"a": 3.204, "c": 18.604}, "sites": [["Ag", "3a", 0, 0, 0], ["Sc", "3b", 0, 0, 0.5], ["O", "6c", 0, 0, 0.1116]], "relaxed_in": "r²SCAN", "starting_structure": "a calculated one from the Materials Project"}, "ground_state": {"method": "r²SCAN", "program": "dft", "energy_above_hull_meV_per_atom": 0, "magnetic_order": "none"}, "notes_on_the_results": {"notes": ["Every transition is moved up by 0.91 eV, which makes the least direct gap 4.17 eV, as in HSE06. The band gap in HSE06 is 3.51 eV, and without phonons nothing is absorbed between the two.", "The transition across r²SCAN's least direct gap, at the zone-boundary point k = (0.5, 0, 0.5), is allowed: its Kane energy 2|p|²/m is 3.6 eV, as a mean over polarisations (4.6 across c and 1.5 along c).", "Up to 11 eV, the mean ε₂, smoothed, has peaks of 8.5 at 5.4 eV, 5.6 at 6.7 eV and 5.6 at 9.6 eV."]}, "run_times": {"this_property": ["HSE06 single point with band energies, 2 runs (4 atoms, 196 k-points): 11 s (bands at 1 k-point) and 14 s (bands at 2 k-points) on 16 vCPUs (Intel Xeon).", "r²SCAN single point with independent-particle optics, 2 runs (4 atoms, 338 k-points): 6 s (1 k-point for the optics, 13 empty bands) and 89 s (18 empty bands) on 4 vCPUs (Intel Xeon).", "Together these used 13 vCPU-minutes."]}}